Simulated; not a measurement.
{"subject": "Diffusion of one Na adatom on bare RuAl(110)", "series": ["Adatoms on bare RuAl(110), in which the adatom changes", "Na adatoms on bare faces of compounds and semiconductors, in which the substrate changes"], "substrate": "The cell has Al₃₂Ru₃₂ and one adatom, in 11.91 × 10.31 Å at 125°, and is 21.8 Å high. The slab was cut from the bulk crystal, with 4 atomic layers. The lowest 2 are held at the bulk's places. Its lattice constants are r²SCAN+rVV10's. In r²SCAN+rVV10 this slab is slightly lower with weak magnetic moments, which may be an artefact of the functional. The clean slab was relaxed in each semilocal method, also from one random shake, which found nothing lower by over 0.02 eV.", "method": {"rev-vdW-DF2": "Plane-wave PAW in the DFT code, with a cutoff of 420 eV (the middle of a smooth one), 3 × 3 k-points centred on Γ, Gaussian smearing of 0.15 eV extrapolated to zero, and a dipole correction. Sites and saddles were run without spin, unless a test of each found a lower magnetic state. Each site and saddle is converged to 0.03 eV/Å on DFT's own forces, and each saddle's DFT curvature along its path is negative or nearly zero, unless a doubt says otherwise. Forces had an SCF tolerance of 1e-6 eV an atom, which is looser than the default. Each energy had the default, and the program's search for lower electronic states. In a magnetic slab that search keeps the order of the slab's moments.", "r²SCAN+rVV10": "Converged in the same way in the same cell, with a cutoff of 450 eV. Its points began at rev-vdW-DF2's, and it had no search of its own for other sites or paths.", "RPBE": "Converged in the same way in the same cell, with a cutoff of 420 eV. Its points began at rev-vdW-DF2's, and it had no search of its own for other sites or paths.", "search": "The learned potential PET-MAD-S v1.6.0 and then PET-OMat-S v1.0.0, corrected to this case's 16 rev-vdW-DF2 points, proposed the structures. From 9 unlike places it found 1 site and traced 2 paths between sites. Exchange with the surface's atoms isn't covered. Every energy here is DFT's, but which sites a saddle joins, and the stability of each point in other directions, rest on that corrected potential.", "left_out": "The energies have no zero-point or thermal part, and no spin–orbit coupling. The cell is neutral, and the surface has no defects but those named."}, "known_errors": ["Against 87 measured barriers on flat faces, mostly of metals, r²SCAN+rVV10's median error is 26% (0.08 eV), more often too high than too low, which misses our mark of 20%. Between cases that share an adatom or a substrate and differ by over 0.1 eV, it has the right order in 169 of 186 pairs, with a mean error of 47% of the mean difference. The measurements have errors too, and those of different laboratories sometimes differ severalfold. Only 9 of them aren't on metals (Ge(001), Si(001), TiO2(110), graphene), and there the median error is 31% (0.09 eV), or 26% in PBEsol.", "Against 26 measured adsorption energies of metal atoms, nearly all on metals, r²SCAN+rVV10's median error is 26% (0.53 eV; always guessing the measured median gives 15%), and it binds too strongly in 21. That misses our mark of 10%.", "A harder search from other starts, begun on another potential, was made for 19 random cases of this sort (4 slower ones, on the less symmetric faces above all, had not ended, and may do worse). It changed 1 of 18 barriers by over 0.03 eV (+0.12 eV), and 3 more had a value in only one of the searches. Rearranged structures are only met by chance, and it met one over 0.1 eV below the usual search's lowest in 4 of those cases. In one its lowest site was 0.1 eV (3%) lower.", "Thicker or wider slabs of this sort weren't tried with an adatom."], "meanings": "An adsorption energy is from the clean slab and the free atom, and is negative where the atom binds. A barrier for hopping is the highest saddle on the lowest route that was found from the adatom's lowest site to a copy of it, less that site's energy. A structure counts as rearranged, and not as a site, if an atom of the slab has left its place, or if the adatom lies over 2 Å below where it would touch the slab from above (by covalent radii).", "doubts": ["Some of these results are doubtful; see the notes after them."], "energies_eV": {"barrier for hopping, in the easiest direction": {"rev-vdW-DF2": 0.083, "r²SCAN+rVV10": 0.072, "RPBE": 0.075}, "barrier for hopping, in any other direction": {"rev-vdW-DF2": 0.162, "r²SCAN+rVV10": 0.13, "RPBE": 0.125}, "adsorption energy": {"rev-vdW-DF2": -2.086, "r²SCAN+rVV10": -2.268, "RPBE": -1.86}}, "agreement_between_methods": ["The barrier for hopping spans 0.011 eV among these 3 methods, or 14% of their mean size.", "The adsorption energy spans 0.408 eV among these 3 methods, or 20% of their mean size.", "They agree on the sign of each energy that more than one of them gives."], "rates_per_second": {"about": "At 25, 100, 250 and 400 °C, for crossing one copy of that saddle from the site that its barrier counts from, by transition-state theory with no tunnelling or recrossing. Every method takes rev-vdW-DF2's prefactors, which treat the adatom alone, on a held slab, as a quantum harmonic oscillator. The prefactors haven't been checked against measurements, and an error of 0.1 eV in a barrier changes a rate 49-fold at 25 °C and 5.6-fold at 400 °C.", "hopping, in the easiest direction": {"prefactor": "1.8e12, 1.8e12, 1.8e12, 1.8e12 (assumed to be that for hopping in any other direction, so these rates may be tenfold off or more)", "note": "The barrier is under 3 kT from 25 °C in r²SCAN+rVV10 and RPBE, and from 100 °C in rev-vdW-DF2. The motion is then no longer by separate hops, and the rate is only a scale.", "rev-vdW-DF2": "7.2e10, 1.4e11, 2.9e11, 4.4e11", "r²SCAN+rVV10": "1.1e11, 1.9e11, 3.7e11, 5.3e11", "RPBE": "9.9e10, 1.8e11, 3.5e11, 5.0e11", "fastest_over_slowest": "1.5, 1.4, 1.3, 1.2"}, "hopping, in any other direction": {"prefactor": "1.8e12, 1.8e12, 1.8e12, 1.8e12 (from vibrations of 1.8, 1.8 and 5.2 THz at the site, and 1.8 and 4.9 THz across the saddle)", "note": "The barrier is under 3 kT from 250 °C in r²SCAN+rVV10 and RPBE, and from 400 °C in rev-vdW-DF2. The motion is then no longer by separate hops, and the rate is only a scale.", "rev-vdW-DF2": "3.3e9, 1.2e10, 5.0e10, 1.1e11", "r²SCAN+rVV10": "1.2e10, 3.2e10, 1.0e11, 1.9e11", "RPBE": "1.4e10, 3.7e10, 1.1e11, 2.1e11", "fastest_over_slowest": "4.2, 3.2, 2.3, 1.9"}}, "routes_in_rev-vdW-DF2": {"barrier for hopping, in the easiest direction": "The route runs along [001]. On the corrected potential the route has 1 move, of 3.0 Å, and advances by (3.0, 0.0) Å.", "barrier for hopping, in any other direction": "The route runs across [001]. On the corrected potential the route has 1 move, of 4.2 Å, and advances by (0.0, 4.2) Å."}, "sites_and_saddles_in_rev-vdW-DF2": {"lowest site": {"nearest_neighbours_A": "2 Ru at 3.00", "height_over_the_clean_slab's_outermost_atom_A": 2.56, "most_displaced_atom_of_the_slab": "Ru, by 0.01 Å", "adatom's_Bader_charge_e": 0.76, "adatom's_Hirshfeld_moment_muB": 0.0, "change_in_the_work_function_eV": -1.27, "atoms_around_the_adatom_A": "Na 0.00 0.00 0.00; Ru -1.49 0.00 -2.60; Ru 1.51 0.00 -2.60; Al 0.01 2.09 -2.57; Al 0.01 -2.10 -2.57; Al -2.97 2.10 -2.56; Al -2.97 -2.11 -2.56; Al 2.98 2.10 -2.56; Al 2.98 -2.11 -2.56"}, "saddle of the hop in the easiest direction": {"energy_over_the_lowest_site_eV": 0.083, "nearest_neighbours_A": "1 Ru at 2.75", "height_over_the_clean_slab's_outermost_atom_A": 2.66, "most_displaced_atom_of_the_slab": "Ru, by 0.06 Å", "adatom's_Bader_charge_e": 0.76, "adatom's_Hirshfeld_moment_muB": 0.0, "change_in_the_work_function_eV": -1.37, "adatom's_rough_share_of_the_motion_along_the_path": 1.0, "atoms_around_the_adatom_A": "Na 0.00 0.00 0.00; Ru 0.00 0.02 -2.75; Al -1.48 -2.09 -2.65; Al 1.49 -2.09 -2.65; Al -1.48 2.12 -2.65; Al 1.49 2.12 -2.65; Ru -2.96 0.01 -2.66; Ru 2.97 0.01 -2.66"}, "saddle of the hop in another direction": {"energy_over_the_lowest_site_eV": 0.162, "nearest_neighbours_A": "1 Al at 3.04, 1 Al at 3.07, 1 Ru at 3.31, 1 Ru at 3.32", "height_over_the_clean_slab's_outermost_atom_A": 2.58, "most_displaced_atom_of_the_slab": "Al, by 0.08 Å", "adatom's_Bader_charge_e": 0.78, "adatom's_Hirshfeld_moment_muB": 0.0, "change_in_the_work_function_eV": -1.33, "adatom's_rough_share_of_the_motion_along_the_path": 0.99, "atoms_around_the_adatom_A": "Na 0.00 0.00 0.00; Al 1.49 0.01 -2.65; Al -1.57 0.01 -2.64; Ru -0.04 -2.06 -2.59; Ru -0.04 2.08 -2.59; Ru 2.95 -2.11 -2.60; Ru 2.95 2.12 -2.60"}}, "clean_surface": {"work_function_eV": {"rev-vdW-DF2": 4.91, "r²SCAN+rVV10": 4.83, "RPBE": 4.59}, "top_layer's_d_band_centre_from_the_Fermi_level_eV": {"rev-vdW-DF2": {"Ru": -0.86}}, "largest_Hirshfeld_moment_of_an_atom_muB": {"rev-vdW-DF2": 0.0, "r²SCAN+rVV10": 0.32, "RPBE": 0.0}}, "free_atom": {"moment_muB": {"rev-vdW-DF2": 1.0, "r²SCAN+rVV10": 1.0, "RPBE": 1.0}}, "notes_on_the_results": {"doubts": ["For the lowest site, saddle of the hop in the easiest direction and saddle of the hop in another direction, the program warned in r²SCAN+rVV10 that a lower magnetic order may exist.", "The clean slab is magnetic in r²SCAN+rVV10 (up to 0.32 μB on an atom), but not in rev-vdW-DF2 and RPBE. That magnetism may be an error of the functional, which its values then carry."]}, "run_times": ["r²SCAN+rVV10 relaxation of a clean slab (64 atoms): 1,254 s on 16 vCPUs (AMD EPYC).", "rev-vdW-DF2 relaxation of a clean slab, 2 runs (64 atoms): 90 to 283 s each on 16 vCPUs (AMD EPYC).", "search for sites and paths on the learned potential PET-MAD-S v1.6.0 (65 atoms): 56 s on 8 vCPUs (AMD EPYC).", "rev-vdW-DF2 single points that steer the search in the DFT code, 4 runs (65 atoms): 10 to 21 s each on one H100.", "search for sites and paths on the learned potential PET-OMat-S v1.0.0, corrected to the DFT points so far, 3 runs (65 atoms): 85 to 183 s each on 8 vCPUs (AMD EPYC).", "rev-vdW-DF2 points that settle a minimum, and its search for lower states, in the DFT code (65 atoms): 52 s on one H100.", "rev-vdW-DF2 points that settle a saddle, and its search for lower states, in the DFT code, 2 runs (65 atoms): 27 to 30 s each on one H100.", "rev-vdW-DF2 single point of a clean slab, with the search for lower states, in the DFT code (64 atoms): 183 s on 16 vCPUs (AMD EPYC).", "rev-vdW-DF2 states of a free atom in the DFT code (1 atoms): 87 s on 8 vCPUs (Intel Xeon).", "rev-vdW-DF2 single points for the adatom's vibrations in the DFT code, 3 runs (65 atoms): 19 to 34 s each on one H100.", "r²SCAN+rVV10 single point of a clean slab, with the search for lower states, in the DFT code (64 atoms): 363 s on 16 vCPUs (AMD EPYC).", "r²SCAN+rVV10 states of a free atom in the DFT code (1 atoms): 26 s on 8 vCPUs (AMD EPYC).", "r²SCAN+rVV10 points that settle a minimum, and its search for lower states, in the DFT code (65 atoms): 28 s on one H100.", "r²SCAN+rVV10 points that settle a saddle, and its search for lower states, in the DFT code, 2 runs (65 atoms): 32 to 33 s each on one H100.", "RPBE relaxation of a clean slab, 2 runs (64 atoms): 79 to 199 s each on 16 vCPUs (AMD EPYC).", "RPBE single point of a clean slab, with the search for lower states, in the DFT code (64 atoms): 186 s on 16 vCPUs (AMD EPYC).", "RPBE states of a free atom in the DFT code (1 atoms): 10 s on 8 vCPUs (AMD EPYC).", "RPBE points that settle a minimum, and its search for lower states, in the DFT code (65 atoms): 24 s on one H100.", "RPBE points that settle a saddle, and its search for lower states, in the DFT code, 2 runs (65 atoms): 23 to 24 s each on one H100."]}